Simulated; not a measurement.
{"formula": "SrCo(AsO4)(OH)", "space_group": "P2_12_12_1", "property": "surface energy and band edges", "of": {"face": "(0 0 1)", "termination": "CoH, with 3 O at 0.57 Å beneath it as cut"}, "method": {"name": "r²SCAN+U (U = 2.3 eV on Co) on a slab", "program": "dft", "known_error": "Magnets with a gap are untested, and on ten faces of other crystals ionisation energies were on average 0.8 eV too low in r²SCAN and 0.4 eV off in HSE06, and up to 1.7 and 1.1 too low. No slab in those tests had a U."}, "notes": ["The slab was started in the crystal's magnetic order, and no other was tried at the face.", "The moments are sizes, for each element's outermost atoms, however deep those lie. Each is within a sphere whose radius is about 0.4 of its atom's shortest bond, so a change in that bond at the face changes the value by that alone.", "The cut parts a slightly buckled plane of atoms, and a face that ends in the whole plane can have very different values.", "The cut breaks 13.0 Co–O (1.98 to 2.25 Å) and 8.7 Sr–O (2.58 to 2.66 Å) bonds per nm², besides 4.3 H···O (1.80 Å) hydrogen bonds, for the two new faces together.", "The slab is bare and stoichiometric. A learned potential (PET-OMat) chose its cut and starting positions, from which r²SCAN+U relaxed it, with its middle held. A reconstruction may have been missed.", "The remaining notes are on the crystal's structure and ground state.", "In our tests on oxides, the gap in r²SCAN with a U missed measured ones by 0.5 eV on average, and was about as often too wide as too narrow.", "r²SCAN+U can choose the wrong magnetic order, or give one to a crystal that really has none."], "caution": "Some of these results are doubtful; see the notes after them.", "structure": {"cell": {"a": 6.054, "b": 7.617, "c": 9.223}, "sites": [["Sr", "4a", 0.0264, 0.1358, 0.1675], ["Co", "4a", 0.2434, 0.2582, 0.5062], ["H", "4a", 0.0102, 0.9946, 0.4889], ["As", "4a", 0.0131, 0.6168, 0.6867], ["O", "4a", 0.0033, 0.104, 0.4344], ["O", "4a", 0.0088, 0.9408, 0.9284], ["O", "4a", 0.0673, 0.7876, 0.5751], ["O", "4a", 0.2293, 0.1414, 0.7224], ["O", "4a", 0.2377, 0.6053, 0.797]], "relaxed_in": "r²SCAN+U (U = 2.3 eV on Co)", "starting_structure": "a calculated one from the Materials Project", "slab": {"atoms": 108, "thickness_A": 27.7, "surface_cell": {"a": 6.05, "b": 7.62, "gamma": 90.0}}}, "values": {"surface_energy_J_per_m2": 0.88, "ionisation_energy_eV": 5.41, "electron_affinity_eV": 2.27, "gap_at_face_eV": 3.14, "tensile_surface_stress_averaged_over_directions_N_per_m": 1.0, "outer_atoms_move_out_from_slab_middle_A": {"H": 1.38, "Co": -0.45}, "moment_within_spheres_of_topmost_atoms_μB": {"Co": 2.44}, "their_moment_within_spheres_in_the_crystal_μB": {"Co": 2.55}}, "ground_state": {"method": "r²SCAN+U", "program": "dft", "energy_above_hull_meV_per_atom": 0, "magnetic_order": "antiferromagnetic"}, "notes_on_the_results": {"notes": ["Relaxing moves H atoms by up to 3.5 Å, so the values are of a face that has rearranged, and may no longer end as it was cut.", "A calculation of the band edges in HSE06 failed.", "In the slab's middle, the orbitals that have a U started from the crystal's own filling. Near its faces they went on from a thinner slab's, which had started from that too. The free atoms were slightly shaken. Some or all of the outer Co ions ended in another filling than the crystal's. The outer ions' other fillings weren't searched, and one may lie lower."]}, "run_times": {"this_property": ["The learned potential PET-OMat, first guess at the structure, which DFT may not use (36 atoms): 11 s on 4 vCPUs (AMD EPYC).", "The learned potential PET-OMat, screening and relaxations of candidate slabs, 5 runs: from 10 s (at most 96 atoms) to 19 min (at most 200 atoms, 9 faces) on 16 vCPUs, summing to 30 min.", "r²SCAN+U relaxation in a fixed cell, 9 runs (spin-polarised): from 1.9 min (36 atoms, 36 k-points, 6 steps) to 11 min (180 atoms, 4 k-points, cell with vacuum, 7 steps) on 16 vCPUs (Intel Xeon), summing to 60 min.", "r²SCAN+U single point, 12 runs (spin-polarised): from 35 s (36 atoms, 36 k-points) to 13 min (180 atoms, 9 k-points, cell with vacuum) on 16 vCPUs (Intel Xeon), summing to 41 min.", "r²SCAN+U single point with band energies, 5 runs (spin-polarised): from 31 s (36 atoms, 18 k-points, bands at 1 k-point) to 20 min (180 atoms, 9 k-points, bands at 14 k-points, cell with vacuum) on 16 vCPUs (Intel Xeon), summing to 40 min.", "HSE06 single point with band energies (36 atoms, 18 k-points, bands at 3 k-points, spin-polarised): 5.8 min on 16 vCPUs (Intel Xeon).", "HSE06 single point, unfinished, 2 runs (72 atoms, 4 k-points, spin-polarised, cell with vacuum): 15 to 20 h each on 16 vCPUs (Intel Xeon).", "HSE06 single point (108 atoms, 4 k-points, spin-polarised, cell with vacuum): 7.0 h on 32 vCPUs (Intel Xeon).", "Together these used 832 vCPU-hours.", "These runs were for 3 cuts of its faces together."]}}